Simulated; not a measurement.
{"formula": "BaAuInAl2", "space_group": "I4mm", "property": "optical response and colour of a metal", "method": {"name": "r²SCAN", "program": "dft", "known_error": "In our tests on 21 metals, its reflectance near 633 nm missed the measured one by 4 percentage points in the median, but by 19 to 28 in copper, TiN and AuAl₂, and in an earlier test by 38 in VN."}, "notes": ["The spectrum is that of independent particles, without local fields or spin–orbit coupling. The free electrons' damping isn't calculated, but taken as 0.1 eV. The transitions between bands are smeared by 0.1 eV, and their lifetimes, which would smooth peaks and dips, are left out.", "A reflectance is a flat surface's at normal incidence, and the colour is that of its mirror reflection in daylight. They and ε are means over polarisations. The film is free-standing and has that mean ε, and the sunlight is AM1.5G. The sphere is far smaller than the wavelength, and a value for a range is a mean over photon energy. The dip is the lowest clear local minimum from 390 to 750 nm, and its place is only rough.", "r²SCAN puts the filled d bands of Au too high, so any transitions from them begin too low, in a true metal by some tenths of an eV.", "The lowest plasmon is taken as the first energy at which ε₁ rises through zero with an ε₂ under 2, or under 5 if that zero is sharp. The strongest peak of energy loss can lie far higher. Over 8 eV ε₁ often grazes zero, so the plasmon can be many eV wide, and another zero could have counted. Its energy hasn't been tested against measurement."], "structure": {"cell": {"a": 4.566, "c": 11.759}, "sites": [["Ba", "2a", 0, 0, 0], ["Au", "2a", 0, 0, 0.3652], ["In", "2a", 0, 0, 0.6128], ["Al", "4b", 0, 0.5, 0.2585]], "relaxed_in": "r²SCAN", "starting_structure": "a calculated one from the Open Quantum Materials Database"}, "values": {"unscreened_plasma_energy_of_free_electrons_eV": 5.06, "least_unscreened_plasma_energy_over_polarisations_eV": 4.32, "polarisation_of_plasmon_and_onset": "across c", "lowest_plasmon_eV": 11.41, "interband_onset_eV": null, "reflectance_percent": {"450 nm": 53, "550 nm": 57, "633 nm": 60, "650 nm": 59}, "permittivity_at_633_nm": {"ε1": -5.3, "ε2": 22}, "dip_in_reflectance": {"wavelength_nm": 720, "reflectance_percent": 55}, "interband_ε2": {"0.5 eV": 28, "0.75 eV": 22, "1 eV": 23, "1.25 eV": 29, "1.5 eV": 21, "2 eV": 21, "3 eV": 12, "5 eV": 5.3}, "plasmonic_quality_−ε1/ε2_at_633_nm": 0.23, "colour_CIELAB": {"L*": 80, "a*": 2, "b*": 4, "C*": 4}, "sunlight_absorbed_by_an_opaque_piece_percent": 40, "daylight_through_a_10_nm_film_percent": 26, "width_of_hyperbolic_range_eV": 0.0, "absorption_of_a_small_sphere_in_water_um2_per_um3": {"400 to 700 nm": 17, "700 to 1350 nm": 6.0}, "mean_interband_ε2_from_800_to_2500_nm": 24}, "ground_state": {"method": "r²SCAN", "program": "dft", "energy_above_hull_meV_per_atom": 41, "magnetic_order": "none"}, "notes_on_the_results": {"notes": ["The free electrons' plasma energy is 5.06 eV (5.4 across c and 4.3 along c). The plasmon is given for light polarised across c, where the crystal conducts best. With the transitions between bands, the lowest plasmon lies at 11.41 eV, where that polarisation's ε₁ rises through zero and ε₂, with the free electrons' part, is 0.81.", "Up to 8 eV, the mean ε₂ of the transitions between bands has a local peak of 29 at 1.2 eV. For light polarised across c, the ε₂ of the transitions between bands is already over 1 at 0.3 eV, the lowest energy that is looked at, so no onset is given. A clear window, in which it stays under 1 just above the plasmon, is looked for only where the plasmon lies under 5 eV.", "At 633 nm, by axis, ε is −8.2 + 24i across c and 0.71 + 18i along c. Depending on the polarisation, it reflects 64% across c and 52% along c, a contrast of 12 points.", "The absorption of a small sphere of it in water has no strong, clear peak between 0.5 and 5 eV, but rises to 109 μm² per μm³ by 5 eV. The sphere's plasmon needs ε₁ near −3.5 and a small ε₂.", "From 1.71 eV to 2.02 eV, ε₁ is negative for one polarisation and positive for another. But to count as hyperbolic it has to be larger in size than ε₂ in both, and no such range is 0.05 eV wide. Within that stretch it comes nearest at 1.80 eV, where ε is −2.6 + 26i across c and 1.7 + 17i along c."]}, "run_times": {"this_property": ["r²SCAN single point with independent-particle optics (5 atoms, 512 k-points, 65 bands, k·p interpolation between the k-points): 50 s on 4 vCPUs (AMD EPYC)."]}}